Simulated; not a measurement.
{"formula": "Ni7ZnSb2As2", "space_group": "I4/mmm", "property": "plasma frequency and Fermi velocity", "method": {"name": "r²SCAN", "program": "The DFT code and BoltzTraP2 26.3.1", "known_error": "In our tests on 28 metals, its plasma frequencies missed the measured ones by 13% in the median and were mostly too high, most of all in the magnets Fe and FeSn, at 1.7 and 2.6 times the measured."}, "notes": ["BoltzTraP2 interpolated the bands from 1907 irreducible k-points. The sums over the Fermi surface are at 300 K, without spin–orbit coupling. The plasma frequency is Drude's, unscreened. All electrons are taken to have one mean free path λ, which isn't calculated. Correlations that make electrons heavier are left out."], "values": {"plasma_frequency_eV": 3.86, "rms_fermi_velocity_1e5_m_per_s": 3.79, "resistivity_times_mean_free_path_1e-16_ohm_m2": 14.9, "lowest_plasma_frequency_eV": 2.56, "highest_plasma_frequency_eV": 4.37, "resistivity_times_mean_free_path_along_best_axis_1e-16_ohm_m2": 11.8, "resistivity_times_mean_free_path_along_worst_axis_1e-16_ohm_m2": 31.2}, "structure": {"cell": {"a": 3.591, "c": 28.158}, "sites": [["Ni", "2a", 0, 0, 0], ["Ni", "4e", 0, 0, 0.1955], ["Ni", "8g", 0, 0.5, 0.0621], ["Zn", "2b", 0, 0, 0.5], ["Sb", "4e", 0, 0, 0.2881], ["As", "4e", 0, 0, 0.113]], "relaxed_in": "r²SCAN", "starting_structure": "a calculated one from the Alexandria database"}, "ground_state": {"method": "r²SCAN", "program": "dft", "energy_above_hull_meV_per_atom": 90, "magnetic_order": "none"}, "notes_on_the_results": {"notes": ["The plasma frequency is 4.37 eV in the ab plane and 2.56 along c, with a root mean square of 3.86. On their own k-mesh, these sums have 0.60 states per eV and atom at the Fermi level.", "The resistivity times λ is 11.8 × 10⁻¹⁶ Ω m² in the ab plane and 31.2 along c, with a harmonic mean of 14.9."]}, "run_times": {"this_property": ["r²SCAN single point with band energies (12 atoms, 256 k-points, bands at 51 k-points): 43 s on 4 vCPUs (Intel Xeon).", "r²SCAN single point with band energies, 10 runs (12 atoms, 256 k-points): from 11 s (bands at 132 k-points) to 48 s (bands at 320 k-points) on 16 vCPUs (Intel Xeon), summing to 5.1 min.", "BoltzTraP2, band interpolation and Boltzmann transport, 5 runs (12 atoms): from 5 s (13 bands, 51 irreducible k-points) to 34 s (14 bands, 1,907 irreducible k-points) on 4 vCPUs (AMD EPYC), summing to 61 s.", "Together these used 88 vCPU-minutes."]}}